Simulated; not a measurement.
{"formula": "Sc4Mo2Sn3C3", "space_group": "C2/c", "property": "orbital make-up of the electronic states", "method": {"name": "r²SCAN, with Löwdin's projections of the states", "program": "our DFT code", "known_error": "In our tests on 61 crystals, our DFT code and VASP agreed within 0.05 eV on a centre and 1 point on a share nine times in ten, but another choice of orbitals often changes a share by 10 to 60% of itself, and typically moves a centre by 0.1 eV, or by 0.3 for an early metal's d and 0.7 for a metal's p."}, "notes": ["Our DFT code projects the states on free atoms' orbitals, made orthogonal by Löwdin's method, and our own script averages over energy, so counts and shares are approximate.", "A shell's centre is the mean energy of the middle 80% of its filled states, over all its element's atoms, and its marks are the means around their 10% and 90% points. Its count includes its share of the bonds, so a formally empty shell has one too.", "Energies are from the Fermi level, and states are counted down to −17 eV. A shell may have gaps between its marks, so its centre is a mean and needn't be a level. Weight in a distant band can pull a mark far out, and the centre too.", "Densities of states are of both spins, and are converged to about 5%, except beside narrow peaks and in dips. Those at the Fermi level are averaged over about 0.1 eV, so beside a steep edge they take in its tail.", "The rest of the states lies in shells that aren't named, such as most elements' outer s, or in no orbital, as between the atoms. Most metals' empty p shells aren't projected on, so their neighbours' counts and shares take in part of that weight.", "The d shell of Sc is wide enough to take in part of the neighbours' states, so its weight in the filled states and at the Fermi level can be too high.", "These states are calculated without spin–orbit coupling, which would split Sn 5p."], "values": {"filled_shells": {"Sc 3d": {"electrons_per_atom": 1.9, "centre_eV": -2.62, "lower_mark_eV": null, "upper_mark_eV": -0.6}, "Mo 4d": {"electrons_per_atom": 5.1, "centre_eV": -3.0, "lower_mark_eV": null, "upper_mark_eV": -0.6}, "Sn 5s": {"electrons_per_atom": 1.5, "centre_eV": -7.61, "lower_mark_eV": -10.2, "upper_mark_eV": -3.2}, "Sn 5p": {"electrons_per_atom": 2.8, "centre_eV": -3.18, "lower_mark_eV": null, "upper_mark_eV": -1.2}, "C 2p": {"electrons_per_atom": 3.3, "centre_eV": -3.59, "lower_mark_eV": -4.9, "upper_mark_eV": -2.0}}, "states_at_the_fermi_level_per_eV_per_atom": 0.23, "mean_states_per_eV_per_atom_in_ranges_from_the_fermi_level": {"−1.5 to 0 eV": 0.39, "−0.3 to 0 eV": 0.34, "0 to 0.3 eV": 0.22, "0 to 1.5 eV": 0.49}, "shares_at_the_fermi_level_percent": {"Mo 4d": 40, "Sc 3d": 30, "Sn 5p": 16, "C 2p": 7, "Sn 5s": 2, "the rest": 4}, "states_at_the_fermi_level_per_eV_per_atom_of_its_element": {"Sc 3d": 0.21, "Mo 4d": 0.56, "Sn 5s": 0.017, "Sn 5p": 0.15, "C 2p": 0.07}}, "structure": {"cell": {"a": 9.816, "b": 5.716, "c": 14.453, "beta": 102.77}, "sites": [["Sc", "8f", 0.1114, 0.0755, 0.0871], ["Sc", "8f", 0.2174, 0.0884, 0.4128], ["Mo", "8f", 0.0657, 0.4108, 0.926], ["Sn", "4e", 0, 0.8856, 0.25], ["Sn", "8f", 0.1547, 0.4304, 0.249], ["C", "4c", 0.25, 0.25, 0], ["C", "8f", 0.0785, 0.2637, 0.5]], "relaxed_in": "r²SCAN", "starting_structure": "a calculated one from the Open Quantum Materials Database"}, "ground_state": {"method": "r²SCAN", "program": "our DFT code", "energy_above_hull_meV_per_atom": 0, "magnetic_order": "none"}, "notes_on_the_results": {"notes": ["Part of Sc 3d lies far down, among the s bands, which pull its lower mark down to −7.6 eV, so that isn't given as a value.", "Part of Mo 4d lies far down, among the s bands, which pull its lower mark down to −6.9 eV, so that isn't given as a value.", "Part of Sn 5p lies far down, among the s bands, which pull its lower mark down to −7.5 eV, so that isn't given as a value.", "Within 1.5 eV of the Fermi level the density of states, per eV and atom and averaged over about 0.1 eV, is highest (0.68) at +1.10 eV. Within 1.5 eV of the Fermi level it is lowest (0.20) at +0.10 eV."]}, "run_times": {"this_property": ["Our DFT code, r²SCAN single point with density of states (24 atoms, 147 k-points, 980-point k-mesh for the density of states): 1.8 min on 16 vCPUs (AMD EPYC)."]}}